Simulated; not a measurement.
{"formula": "Tl2MnAs2S5", "space_group": "Cmce", "property": "refractive index and optical absorption", "method": {"name": "r²SCAN by independent particles, moved to HSE06's gap, without excitons, local fields, phonons or spin–orbit coupling", "program": "dft", "known_error": "We have no test on magnets, and in our tests on 54 other crystals with direct gaps over 1.2 eV, it missed the refractive index measured below the gap by 3% on average."}, "notes": ["In a magnet one shift for all transitions is crude, and those within an ion's own shell, which colour many such crystals, are missing. If p, d or f levels of Tl form a band edge, spin–orbit coupling mixes them, which can brighten a weak or forbidden transition, though not one that parity forbids.", "The onsets share the error of HSE06's gap. In our tests on 44 magnetic insulators of 3d metals, HSE06 missed the measured gap, mostly an edge of absorption, by 0.7 eV on average, and was usually too wide.", "Coordinates of k are in the reciprocal axes of the conventional cell.", "The remaining notes are on the crystal's structure and ground state.", "r²SCAN can choose the wrong magnetic order, or give one to a crystal that really has none."], "caution": "The crystal's structure or ground state is in some doubt; see the notes after the results.", "values": {"refractive_index_at_long_wavelengths": 2.64, "electronic_permittivity": 7.0, "refractive_index_at_589_nm": 2.9, "refractive_index_at_589_nm_by_polarisation": {"along a": 3.02, "along b": 2.86, "along c": 2.83}, "birefringence_at_long_wavelengths": 0.166, "birefringence_at_589_nm": 0.194, "abbe_number": null, "onset_of_direct_absorption_at_1_per_μm_eV": 2.59, "onset_above_band_gap_eV": 0.23, "onset_of_direct_absorption_at_10_per_μm_eV": 2.78, "direct_absorption_at_589_nm_per_μm": 0, "efficiency_of_an_ideal_solar_cell_0.5_μm_thick_by_direct_absorption_percent": 10.0}, "structure": {"cell": {"a": 15.489, "b": 7.672, "c": 16.892}, "sites": [["Tl", "8d", 0.1474, 0, 0], ["Tl", "8f", 0, 0.0931, 0.1785], ["Mn", "8e", 0.25, 0.1503, 0.25], ["As", "16g", 0.1158, 0.0288, 0.6071], ["S", "8f", 0, 0.1598, 0.3807], ["S", "16g", 0.1354, 0.1039, 0.7355], ["S", "16g", 0.2195, 0.171, 0.3984]], "relaxed_in": "r²SCAN", "starting_structure": "a measured one from the Crystallography Open Database"}, "ground_state": {"method": "r²SCAN", "program": "dft", "energy_above_hull_meV_per_atom": 6, "magnetic_order": "antiferromagnetic"}, "notes_on_the_results": {"notes": ["Every transition is moved up by 0.81 eV, which makes the least direct gap 2.52 eV, as in HSE06. The band gap in HSE06 is 2.36 eV, and without phonons nothing is absorbed between the two.", "The transition across r²SCAN's least direct gap, at a point near k = (0.03, 0.56, 0), is weak: its Kane energy 2|p|²/m is 0.03 eV, as a mean over polarisations (0.08 along a, 0.00 along b and 0.02 along c). The first transition at that point whose mean Kane energy is 1 eV or more lies 1.35 eV higher.", "The polarisations' onsets lie close together: their spread, from where one reaches 1 per μm to where all do, is 0.03 eV.", "Up to 10 eV, the mean ε₂, smoothed by 0.1 eV, has a peak of 9.9 at 4.8 eV.", "The mean index rises by 0.3688 from 656 to 486 nm, for an Abbe number of 5.2, which doesn't count, since the crystal absorbs at or near those wavelengths.", "Sunlight (AM1.5G) offers 8.1 mA/cm² above the band gap of 2.36 eV, of which a film 500 nm thick on a mirror, with no reflection at its front, absorbs 5.3 by direct transitions. With only the radiative loss of a perfect absorber with that gap, a film's efficiency would be 10.0%.", "The remaining notes are on the crystal's structure and ground state.", "Without a U, the gap in r²SCAN of a compound with moments on an open d shell can be several times too narrow."]}, "run_times": {"this_property": ["HSE06 single point with band energies (40 atoms, 9 k-points, bands at 6 k-points, spin-polarised): 2.3 min on 32 vCPUs (AMD EPYC).", "r²SCAN single point with independent-particle optics (40 atoms, 48 k-points, 24-point k-mesh for the optics, 404 bands, k·p interpolation between the k-points, spin-polarised): 4.3 min on 16 vCPUs (AMD EPYC).", "r²SCAN single point with independent-particle optics (40 atoms, 48 k-points, 1 k-point for the optics, 89 empty bands, spin-polarised): 3.8 min on 16 vCPUs (AMD EPYC).", "Together these used 3.4 vCPU-hours."]}}